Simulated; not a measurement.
{"formula": "FePd3", "space_group": "I4/mmm", "property": "plasma frequency and Fermi velocity", "method": {"name": "r²SCAN", "program": "The DFT code and BoltzTraP2 26.3.1", "known_error": "In our tests on 28 metals, its plasma frequencies missed the measured ones by 13% in the median and were mostly too high, most of all in the magnets Fe and FeSn, at 1.7 and 2.6 times the measured."}, "notes": ["BoltzTraP2 interpolated the bands from 5517 irreducible k-points. The sums over the Fermi surface are at 300 K, without spin–orbit coupling. The plasma frequency is Drude's, unscreened. All electrons are taken to have one mean free path λ, which isn't calculated. Correlations that make electrons heavier are left out.", "These are the figures of the magnetic order that is given, and can change much with that order.", "The remaining notes are on the crystal's structure and ground state.", "r²SCAN puts the magnetic metals Cr, Fe and Co too low in energy beside many of their compounds, so one that has been made can seem unstable, most of all where that element is among its competing phases.", "r²SCAN can give a metal moments that are too large, or that the real one lacks, and can choose the wrong order."], "caution": "The crystal's structure or ground state is in some doubt; see the notes after the results.", "structure": {"cell": {"a": 3.883, "c": 7.633}, "sites": [["Fe", "2a", 0, 0, 0], ["Pd", "2b", 0, 0, 0.5], ["Pd", "4d", 0, 0.5, 0.25]], "relaxed_in": "r²SCAN", "starting_structure": "a calculated one from the Open Quantum Materials Database"}, "values": {"plasma_frequency_eV": 4.96, "rms_fermi_velocity_1e5_m_per_s": 5.51, "resistivity_times_mean_free_path_1e-16_ohm_m2": 13.0, "lowest_plasma_frequency_eV": 4.91, "highest_plasma_frequency_eV": 4.98, "resistivity_times_mean_free_path_along_best_axis_1e-16_ohm_m2": 13.0, "resistivity_times_mean_free_path_along_worst_axis_1e-16_ohm_m2": 13.2, "spin_polarisation_of_current_percent": 50}, "ground_state": {"method": "r²SCAN", "program": "dft", "energy_above_hull_meV_per_atom": 6, "magnetic_order": "ferromagnetic"}, "notes_on_the_results": {"notes": ["The plasma frequency is 4.98 eV in the ab plane and 4.91 along c, with a root mean square of 4.96.", "The resistivity times λ is 13.0 × 10⁻¹⁶ Ω m² in the ab plane and 13.2 along c, with a harmonic mean of 13.0.", "The mean plasma frequency is 4.30 eV for the majority spin and 2.47 eV for the minority spin, which add in squares. In these sums the two spins have 0.16 and 0.29 states per eV and atom, with root-mean-square velocities of 7.99 and 3.43 × 10⁵ m/s. With one relaxation time, the current's spin polarisation is 50%, in favour of the majority spin.", "The remaining notes are on the crystal's structure and ground state.", "The crystal's relaxation began in space group Fm-3m with 4 atoms in the primitive cell, and didn't keep that symmetry.", "Another structure of this formula, one built by analogy with a form of MnPd₃, in space group I4/mmm too but with its atoms arranged differently, lies 6 meV per atom below the crystal."]}, "run_times": {"this_property": ["r²SCAN single point with band energies (4 atoms, 3,456 k-points, bands at 117 k-points, spin-polarised): 37 s on 4 vCPUs (Intel Xeon).", "r²SCAN single point with band energies, 16 runs (4 atoms, 3,456 k-points, spin-polarised): from 10 s (bands at 681 k-points) to 32 s (bands at 788 k-points) on 16 vCPUs, summing to 4.8 min.", "BoltzTraP2, band interpolation and Boltzmann transport, 4 runs (4 atoms, 9 bands): from 22 s (301 irreducible k-points) to 54 s (2,041 irreducible k-points) on 4 vCPUs (AMD EPYC), summing to 2.1 min.", "BoltzTraP2, band interpolation and Boltzmann transport (4 atoms, 9 bands, 5,517 irreducible k-points): 3.1 min on 32 vCPUs (Intel Xeon).", "Together these used 3.1 vCPU-hours."]}}